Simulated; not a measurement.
{"formula": "Ag2Zn4Al3", "space_group": "P3m1", "property": "optical response and colour of a metal", "method": {"name": "r²SCAN", "program": "dft", "known_error": "In our tests on 21 metals, its reflectance near 633 nm missed the measured one by 4 percentage points in the median, but by 19 to 28 in copper, TiN and AuAl₂, and in an earlier test by 38 in VN."}, "notes": ["The spectrum is that of independent particles, without local fields or spin–orbit coupling. The free electrons' damping isn't calculated, but taken as 0.1 eV. The transitions between bands are smeared by 0.1 eV, and their lifetimes, which would smooth peaks and dips, are left out.", "A reflectance is a flat surface's at normal incidence, and the colour is that of its mirror reflection in daylight. They and ε are means over polarisations. The film is free-standing and has that mean ε, and the sunlight is AM1.5G. The sphere is far smaller than the wavelength, and a value for a range is a mean over photon energy.", "r²SCAN puts the filled d bands of Ag too high, so any transitions from them begin too low, in a true metal by some tenths of an eV.", "The lowest plasmon is taken as the first energy at which ε₁ rises through zero with an ε₂ under 2, or under 5 if that zero is sharp. The strongest peak of energy loss can lie far higher. Over 8 eV ε₁ often grazes zero, so the plasmon can be many eV wide, and another zero could have counted. Its energy hasn't been tested against measurement."], "values": {"unscreened_plasma_energy_of_free_electrons_eV": 7.23, "least_unscreened_plasma_energy_over_polarisations_eV": 6.94, "polarisation_of_plasmon_and_onset": "none, as they are those of the mean ε", "lowest_plasmon_eV": 12.48, "interband_onset_eV": null, "reflectance_percent": {"450 nm": 87, "550 nm": 88, "633 nm": 88, "650 nm": 88}, "permittivity_at_633_nm": {"ε1": -41, "ε2": 20}, "interband_ε2": {"0.5 eV": 202, "0.75 eV": 177, "1 eV": 112, "1.25 eV": 53, "1.5 eV": 37, "2 eV": 18, "3 eV": 5.8, "5 eV": 1.8}, "plasmonic_quality_−ε1/ε2_at_633_nm": 2.1, "colour_CIELAB": {"L*": 95, "a*": 0, "b*": 0, "C*": 1}, "sunlight_absorbed_by_an_opaque_piece_percent": 12, "daylight_through_a_10_nm_film_percent": 13, "width_of_hyperbolic_range_eV": 0.0, "absorption_of_a_small_sphere_in_water_um2_per_um3": {"400 to 700 nm": 4.5, "700 to 1350 nm": 0.94}, "mean_interband_ε2_from_800_to_2500_nm": 111}, "structure": {"cell": {"a": 2.836, "c": 20.452}, "sites": [["Ag", "1a", 0, 0, 0], ["Ag", "1a", 0, 0, 0.2198], ["Zn", "1a", 0, 0, 0.3482], ["Zn", "1a", 0, 0, 0.5674], ["Zn", "1b", "1/3", "2/3", 0.6726], ["Zn", "1b", "1/3", "2/3", 0.8903], ["Al", "1a", 0, 0, 0.7822], ["Al", "1b", "1/3", "2/3", 0.1105], ["Al", "1b", "1/3", "2/3", 0.4573]], "relaxed_in": "r²SCAN", "starting_structure": "a calculated one from the Alexandria database"}, "ground_state": {"method": "r²SCAN", "program": "dft", "energy_above_hull_meV_per_atom": 94, "magnetic_order": "none"}, "notes_on_the_results": {"notes": ["The free electrons' plasma energy is 7.23 eV (7.4 across c and 6.9 along c). With the transitions between bands, the lowest plasmon lies at 12.48 eV, where the mean ε₁ rises through zero and ε₂, with the free electrons' part, is 0.76.", "The mean ε₂ of the transitions between bands is already over 1 at 0.3 eV, the lowest energy that is looked at, so no onset is given. A clear window, in which it stays under 1 just above the plasmon, is looked for only where the plasmon lies under 5 eV.", "The absorption of a small sphere of it in water has no strong, clear peak between 0.5 and 5 eV, but rises to 130 μm² per μm³ by 5 eV. The sphere's plasmon needs ε₁ near −3.5 and a small ε₂.", "From 0.57 eV to 0.70 eV, ε₁ is negative for one polarisation and positive for another. But to count as hyperbolic it has to be larger in size than ε₂ in both, and no such range is 0.05 eV wide. Within that stretch it comes nearest at 0.64 eV, where ε is −174 + 197i across c and 24 + 220i along c."]}, "run_times": {"this_property": ["r²SCAN single point with independent-particle optics (9 atoms, 450 k-points, 94 bands, k·p interpolation between the k-points): 2.6 min on 4 vCPUs (Intel Xeon)."]}}